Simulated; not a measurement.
{"formula": "C3H6AuIN2S", "space_group": "P2_1/c", "property": "effective masses", "method": {"name": "r²SCAN+rVV10 without spin–orbit coupling or phonons, as the bare bands' conductivity masses, averaged over each edge's carriers at 300 K", "program": "The DFT code and BoltzTraP2 26.3.1", "known_error": "In our tests against HSE06 with spin–orbit coupling, r²SCAN's mean masses were 8% off for the electrons of 12 semiconductors and 13% off for the holes of nine, which were mostly too light."}, "notes": ["A carrier's mass is the harmonic mean over directions.", "The distance to the next band is the least at one k-point, among the states within 0.1 eV of the edge.", "Spin–orbit coupling on its heavy atoms can change the masses markedly.", "Coordinates of k are in the reciprocal axes of the conventional cell.", "The remaining notes are on the crystal's structure and ground state.", "In our tests on compounds of Rh, Ir, Pd, Pt or Au with oxygen or a halogen, the gap in r²SCAN+rVV10 was typically 30 to 50% narrower than HSE06's, which may itself be too wide.", "With spin–orbit coupling a gap in r²SCAN+rVV10 is usually too narrow, so it needn't be nearer the real one than the gap without."], "caution": "Some of these results are doubtful; see the notes after them.", "values": {"electron_mass_mₑ": 2.9, "electron_masses_by_direction_mₑ": {"at 19° from [101]": 2.0, "along b": 2.5, "at 4° from [10−1]": 6.7}, "electron_density_of_states_mass_mₑ": 8.8, "effective_density_of_conduction_states_at_300_K_per_cm3": 6.6e+20, "conduction_bottom_at": "near k = (0.11, 0, −0.5)", "distance_to_the_next_conduction_band_eV": 0.0, "hole_mass_mₑ": 0.73, "hole_masses_by_direction_mₑ": {"at 4° from a": 0.28, "along b": 2.0, "at 4° from the normal to the ab plane": 8.3}, "hole_density_of_states_mass_mₑ": 1.6, "effective_density_of_valence_states_at_300_K_per_cm3": 5.1e+19, "valence_top_at": "Γ", "distance_to_the_next_valence_band_eV": 0.0}, "structure": {"cell": {"a": 6.321, "b": 14.105, "c": 8.197, "beta": 100.31}, "sites": [["Au", "2a", 0, 0, 0], ["Au", "2b", 0.5, 0, 0], ["C", "4e", 0.0176, 0.1159, 0.6554], ["C", "4e", 0.128, 0.1618, 0.413], ["C", "4e", 0.2852, 0.0877, 0.5031], ["N", "4e", 0.0111, 0.6798, 0.9657], ["N", "4e", 0.1744, 0.056, 0.6362], ["H", "4e", 0.0339, 0.1344, 0.2974], ["H", "4e", 0.1328, 0.7275, 0.9821], ["H", "4e", 0.2089, 0.2267, 0.3865], ["H", "4e", 0.244, 0.0129, 0.7297], ["H", "4e", 0.3094, 0.0288, 0.4223], ["H", "4e", 0.4408, 0.1189, 0.556], ["S", "4e", 0.1382, 0.6133, 0.6935], ["I", "4e", 0.461, 0.6634, 0.3553]], "relaxed_in": "r²SCAN+rVV10", "starting_structure": "a measured one from the Crystallography Open Database"}, "ground_state": {"method": "r²SCAN+rVV10", "program": "dft", "energy_above_hull_meV_per_atom": 146, "magnetic_order": "none"}, "notes_on_the_results": {"notes": ["The conduction band comes within 0.02 eV of its bottom at a point near k = (0.36, 0.44, 0.13) too.", "HSE06 puts a band edge in another valley, so the masses may differ from these.", "The remaining notes are on the crystal's structure and ground state.", "The ground state's band edges weren't searched for again with spin–orbit coupling, so its gap with that may be too wide."]}, "run_times": {"this_property": ["r²SCAN+rVV10 single point with band energies, 7 runs (56 atoms, 20 k-points): from 12 s (bands at 1 k-point) to 2.3 min (bands at 320 k-points) on 16 vCPUs (AMD EPYC), summing to 7.2 min.", "BoltzTraP2, band interpolation and Boltzmann transport (56 atoms, 7 bands, 759 irreducible k-points): 28 s on 4 vCPUs (Intel Xeon).", "Together these used 1.9 vCPU-hours."]}}